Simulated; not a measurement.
{"formula": "La2TmCuS5", "space_group": "Cmc2_1", "property": "relaxed structure and formation energy", "method": {"name": "r²SCAN", "program": "our DFT code", "known_error": "On compounds of trivalent lanthanides with 4f in the core in our tests, it missed measured volumes by 1.5% and five formation enthalpies by 0.1 eV per atom on average. Its competing phases and elements may have used any of our builds. Put on one zero, their energies agreed within 0.13 meV per atom in nine of ten, but about one magnetic run in fifty ended in another state."}, "notes": ["The hull is built from a list of measured and predicted phases of these elements, in the same method. Most of those were relaxed by a learned potential and then loosely by DFT, which in a few left the potential's cell as it was.", "A label such as La1 counts that element's sites, in the structure's order.", "Our list of phases has no other structure of this formula, so none was compared.", "Tm is calculated as trivalent, with its 4f electrons held in the core, so their moment and levels are left out. Its PAW file is pslibrary's, regenerated with an added f projector that was set by agreement with VASP.", "Holding 4f in the core leaves false steps in formation energy from one lanthanide to the next. The energy above the hull mostly cancels these steps. A frozen 4f shell overstates the lanthanides' contraction.", "r²SCAN puts Cu's and Ag's filled d levels too high, so such a compound's gap is typically 0.6 to 1.1 eV too narrow, and can close."], "caution": "Some of these results are doubtful; see the notes after them.", "values": {"formation_energy_eV_per_atom": -2.134, "energy_above_hull_meV_per_atom": 4, "band_gap_eV": 0.0, "states_at_fermi_level_per_eV_per_atom": 0.03, "unenhanced_sommerfeld_coefficient_mJ_per_K2_per_mol_of_atoms": 0.07, "density_g_per_cm3": 5.68, "volume_Å3_per_atom": 21.78, "magnetic_order_without_4f_moments": "none", "dimensions_of_bonding": 3, "is_polar": true, "nearest_neighbours_Å": {"Cu–S": 2.27, "Tm–S": 2.64, "La–S": 2.91}, "neighbours": {"La1 and La2": "8 S at 2.91 to 3.19 Å", "Tm": "6 S (1 at 2.64, 1 at 2.69 and 4 at 2.73 Å) and 2 Cu at 3.12 Å [TmS₆ octahedron, angles 85 to 97°]", "Cu": "4 S (1 at 2.27, 2 at 2.31 and 1 at 2.38 Å) and 2 Tm at 3.12 Å [CuS₄ tetrahedron, angles 97 to 118°]", "S1": "2 Cu at 2.31 Å (118° apart), 1 Tm at 2.64 Å and 2 La at 3.09 and 3.12 Å", "S2": "2 Tm at 2.73 Å (93° apart) and 3 La (1 at 3.06 and 2 at 3.10 Å)", "S3": "1 Cu at 2.38 Å, 2 Tm at 2.73 Å and 3 La (2 at 3.11 and 1 at 3.19 Å)", "S4": "1 Tm at 2.69 Å and 4 La (2 at 2.96 and 2 at 2.97 Å)", "S5": "1 Cu at 2.27 Å and 4 La (2 at 2.91 and 2 at 2.92 Å)"}, "shortest_distances_of_other_pairs_Å": {"La–Cu": 3.58, "La–La": 3.96, "Tm–Tm": 3.96, "Cu–Cu": 3.96, "La–Tm": 3.97}, "lowest_mixture_of_other_formulas": [{"formula": "LaTmS3", "space_group": "Pnma", "share_of_atoms": 0.556, "formation_energy_eV_per_atom": -2.484, "structure_is_from": "the Materials Project"}, {"formula": "LaCuS2", "space_group": "Pnma", "share_of_atoms": 0.444, "formation_energy_eV_per_atom": -1.706, "structure_is_from": "our own calculations"}], "energy_above_that_mixture_meV_per_atom": 4}, "structure": {"cell": {"a": 3.959, "b": 16.49, "c": 12.008}, "sites": [["La", "4a", 0, 0.1173, 0], ["La", "4a", 0, 0.117, 0.3516], ["Tm", "4a", 0, 0.1808, 0.6707], ["Cu", "4a", 0, 0.4472, 0.2669], ["S", "4a", 0, 0.0209, 0.6779], ["S", "4a", 0, 0.3022, 0.0159], ["S", "4a", 0, 0.3098, 0.3273], ["S", "4a", 0, 0.3439, 0.6761], ["S", "4a", 0, 0.4961, 0.939]], "relaxed_in": "r²SCAN", "before_relaxation": {"source": "a calculated one from the Alexandria database", "space_group": "Cmc2_1", "cell": {"a": 3.964, "b": 16.868, "c": 11.77}, "sites": [["La", "4a", 0, 0.1108, 0], ["La", "4a", 0, 0.1224, 0.3723], ["Tm", "4a", 0, 0.1928, 0.6756], ["Cu", "4a", 0, 0.4427, 0.2386], ["S", "4a", 0, 0.0409, 0.637], ["S", "4a", 0, 0.2918, 0.0176], ["S", "4a", 0, 0.3111, 0.3327], ["S", "4a", 0, 0.3534, 0.6833], ["S", "4a", 0, 0.4982, 0.913]]}}, "notes_on_the_results": {"notes": ["DFT reaches this structure both by itself and after a learned potential has taken the relaxation's first steps. No distortion of lower symmetry was looked for, except any that an order of spins or orbitals brings, so the crystal may be unstable against one.", "The states at the Fermi level are averaged over about 0.1 eV. Its bands overlap so little that this average may be what gives it most of them, so they and the Sommerfeld coefficient are only rough.", "The crystal's relaxation moved far from the starting structure.", "Through its 8 S, La1 shares faces with 3 La, edges with 3 La, 3 Tm and 2 Cu, and corners with 4 La, 3 Tm and 2 Cu. Through its 8 S, La2 shares faces with 3 La, edges with 3 La, 3 Tm and 2 Cu, and corners with 4 La, 3 Tm and 1 Cu. Through its 6 S, Tm shares edges with 6 La, 2 Tm and 2 Cu, and corners with 6 La. Through its 4 S, Cu shares edges with 4 La and 2 Tm, and corners with 3 La and 2 Cu (Cu–S–Cu 118°).", "The formation energy is relative to double hcp La, hcp Tm (taken without spin, though weak 5d moments would lower that metal by about 25 meV per atom in r²SCAN with 4f frozen), fcc Cu and orthorhombic S₈.", "No lower state came from starting with parallel spins.", "Any gap is under 0.05 eV, as the valence and conduction bands touch or nearly do. They are at most 0.04 eV apart."]}, "run_times": {"relaxation_and_ground_state": ["The learned potential PET-OMat, first guess at the structure, which DFT may not use (18 atoms): 9 s on 4 vCPUs (AMD EPYC).", "Our DFT code, r²SCAN single point, 3 runs (18 atoms): from 43 s (24 k-points, spin-polarised) to 52 s (120 k-points, light settings) on 4 vCPUs (Intel Xeon), summing to 2.4 min.", "Our DFT code, r²SCAN single point, 3 runs (18 atoms): from 13 s (240 k-points) to 30 s (120 k-points, spin-polarised, light settings) on 16 vCPUs, summing to 59 s.", "Our DFT code, r²SCAN relaxation, 2 runs (18 atoms): 22 s (81 k-points, 2 steps) and 41 s (120 k-points, 6 steps) on 16 vCPUs (Intel Xeon).", "Our DFT code, r²SCAN relaxation (18 atoms, 24 k-points, 7 steps): 89 s on 4 vCPUs (Intel Xeon).", "Our DFT code, r²SCAN single point with band energies, 2 runs (18 atoms, 120 k-points): 19 s (bands at 8 k-points) and 54 s (bands at 133 k-points) on 16 vCPUs (Intel Xeon).", "Together these used 68 vCPU-minutes."]}}